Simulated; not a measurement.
{"formula": "InGaAs2", "space_group": "P-4m2", "property": "shifts of the vibrations at Γ with pressure", "method": {"name": "harmonic modes at Γ, from force constants by displacements in r²SCAN+rVV10, in cells with 1% less and more volume, with the shape and atoms relaxed", "program": "The DFT code, with our own scripts for the modes and their slopes", "known_error": "In our tests on 14 insulators without moments, half of 62 measured slopes, all under 10 cm⁻¹ per GPa, were met within 0.4, and nine in ten within 1.1."}, "notes": ["A Grüneisen parameter is −d ln ν/d ln V, and a slope is that times the frequency over the bulk modulus, both at zero pressure and 0 K.", "In our tests, two codes' Grüneisen parameters differed by up to 0.15 for lines above 170 cm⁻¹, and mostly by up to 0.4 for those from 90 to 150, and none under 90 was compared. For a line near 90 cm⁻¹ that pressure softens fast, they were −5.9 and −4.4.", "Polar modes are taken at their transverse frequencies."], "caution": "The crystal's structure or ground state is in some doubt; see the notes after the results.", "values": {"highest_mode_slope_cm-1_per_GPa": 4.3, "highest_mode_gruneisen_parameter": 1.17, "least_gruneisen_parameter_of_modes_from_50_cm-1": -1.6, "modes": [{"frequency_cm-1": 63, "symmetry": "E", "allowed_in": "Raman and infrared", "gruneisen_parameter": -1.6, "slope_cm-1_per_GPa": -1.5, "kinetic_energy_and_motion": "As 37%, In 32%, Ga 31%"}, {"frequency_cm-1": 198, "symmetry": "B2", "allowed_in": "Raman and infrared", "gruneisen_parameter": 1.15, "slope_cm-1_per_GPa": 3.4, "kinetic_energy_and_motion": "In 61%, Ga 28%; stretches In–As"}, {"frequency_cm-1": 211, "symmetry": "A1", "allowed_in": "Raman", "gruneisen_parameter": 1.25, "slope_cm-1_per_GPa": 4.0, "kinetic_energy_and_motion": "As 100%"}, {"frequency_cm-1": 224, "symmetry": "E", "allowed_in": "Raman and infrared", "gruneisen_parameter": 1.31, "slope_cm-1_per_GPa": 4.4, "kinetic_energy_and_motion": "As 68%, In 32%; stretches In–As"}, {"frequency_cm-1": 243, "symmetry": "E", "allowed_in": "Raman and infrared", "gruneisen_parameter": 1.61, "slope_cm-1_per_GPa": 5.9, "kinetic_energy_and_motion": "As 51%, Ga 48%; stretches Ga–As"}, {"frequency_cm-1": 247, "symmetry": "B2", "allowed_in": "Raman and infrared", "gruneisen_parameter": 1.17, "slope_cm-1_per_GPa": 4.3, "kinetic_energy_and_motion": "Ga 51%, As 45%; stretches Ga–As"}], "bulk_modulus_GPa": 66, "percent_change_of_axes_for_1_percent_of_volume": {"a": 0.35, "c": 0.31}}, "structure": {"cell": {"a": 4.136, "c": 5.898}, "sites": [["In", "1a", 0, 0, 0], ["Ga", "1c", 0.5, 0.5, 0.5], ["As", "2g", 0, 0.5, 0.2702]], "relaxed_in": "r²SCAN+rVV10", "starting_structure": "a calculated one from the Materials Project"}, "ground_state": {"method": "r²SCAN+rVV10", "program": "dft", "energy_above_hull_meV_per_atom": 23, "magnetic_order": "none"}, "notes_on_the_results": {"notes": ["A separate calculation of its harmonic spectrum, by frozen waves, found no imaginary mode at its own wavevectors.", "The remaining notes are on the crystal's structure and ground state.", "Another structure of this formula, one from Alexandria in space group I-42d, lies 15 meV per atom below the crystal.", "In r²SCAN+rVV10, a gap as narrow as this crystal's is often half the real one, or less."]}, "run_times": {"this_property": ["r²SCAN+rVV10 relaxation in a fixed cell, 5 runs (4 atoms, 392 k-points): from 8 s (1 step) to 14 s (3 steps) on 4 vCPUs (AMD EPYC), summing to 54 s.", "r²SCAN+rVV10 finite-difference Γ-point phonons with their ground state, 3 runs (4 atoms, 392 k-points): 27 to 28 s each on 16 vCPUs (AMD EPYC), summing to 82 s.", "Together these used 25 vCPU-minutes."]}}